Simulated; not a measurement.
{"step": "Al(C2H5)3* → Al(C2H5)2* + C2H5*", "covered_by": "PF3*, 3 in the cell, or 2.9 a nm²", "face": "IrAl(110)", "about": "Part of a network of reactions for the thermal atomic layer deposition of IrAl on itself. The slab was cut from the crystal at rev-vdW-DF2's lattice (a = 3.006 Å), and is 6.5 Å thick, with its lowest 50% of atoms held and Al and Ir outermost. In rev-vdW-DF2 it had the lowest surface energy, by only 1 to 3%, of 8 endings of 5 low-index faces that aren't polar, each in its smallest cell, at chemical potentials midway between those of the film's equilibria with its two neighbouring solids. In rev-vdW-DF2's tests of this slab with Cl, CO and an adatom, a finer k-mesh than the energies' moved an energy of adsorption by up to 0.04 eV (2.2%), a wider cell (where the site was the same) by 0.02 eV (1.0%), and more held layers by 0.08 eV (4.1%), where the percentages are of those energies' mean size.", "method": "Plane-wave PAW DFT in our DFT code. rev-vdW-DF2 made the structures and vibrations, from starts that learned potentials proposed, and r²SCAN+rVV10, optB88-vdW and RPBE are single points on those structures. optB88-vdW is close kin to rev-vdW-DF2, so their agreement shows little. RPBE has no dispersion, so it binds large fragments too weakly, to the slab and to each other. A star marks what is adsorbed. Energies are electronic, with no zero-point energy unless they say so. PET-MAD ran with D3 dispersion. The slab is Al32Ir32, with its lowest 32 atoms held, in a cell of 1.02 nm² by 25 Å, with a dipole correction. Its k-mesh is 2×2 shifted for structures and 3×3 for energies, which are extrapolated from a Gaussian smearing of 0.2 eV. Each energy had a search for lower electronic states. rev-vdW-DF2's also tested for a magnet, and the other methods have spin only where it found one. In a bond or a structure the slab's atoms are marked (s) and the layer's (l), and z is from the slab's highest atom under the layer alone. Atoms count as bonded within 1.22 times the sum of their covalent radii plus 0.1 Å, and hollows of different stacking aren't told apart. Wavenumbers are with the slab held still, so by the reduced mass the stretch of a bond to one of its atoms is too low, by up to about half where that atom is much the lighter. The layer is held still too, so the stretch of a heavy atom's bond to one of its light atoms can be several times too low. The layer's copies are spectators, and whatever the equation names is added to them. Every structure has that same count, which stay whole on the slab but are arranged anew, and its energy is taken against the layer alone, as its own search arranged it, which needn't be the lowest way. What is added can squeeze the spectators into the rest of a small cell, which can cost more than on a wide face at this coverage. Only a metal atom that is added, bare or in a complex, may bond to spectators, and not if one of its ligands is their like. Any other bond to one counts as another species, and so as another step. Whether such a layer would form, or last at a process's temperature, isn't tested here. Each reactant and product is at its lowest found, in a cell of its own with the whole layer. But Al(C2H5)3* was sought by landing the free molecule, so a lower form may lie behind a barrier. A path may pass through such a form, and the values still count from the given one.", "the_layer_alone_in_rev-vdW-DF2": {"copies_by_their_bonds": {"P to 1 Ir": 3}}, "search": "The learned potential PET-MAD began 18 scans and 40 guesses with the bonds half made, tried tops in 112 further arrangements of the spectators, and refined the lowest. Another search began from a low pose of Al(C2H5)3* that DFT had relaxed. DFT tried only the lowest few paths, and a lower one may exist. Moves between sites, of the spectators too, are taken to be faster than the step.", "known_errors": ["Against 15 barriers of small molecules on Ru, Rh, Ir and NiAl, derived from measurements (three are those of functionals that match molecular beams, one of them RPBE), the mean absolute error was 0.41 eV (46% of the mean size) in rev-vdW-DF2, 0.50 (55%) in r²SCAN+rVV10, 0.35 (39%) in optB88-vdW and 0.16 (18%) in RPBE. On average rev-vdW-DF2 put the 7 from the gas 0.56 eV (77%) too low, the 5 splittings on the surface 0.29 eV (31%) too low and the 3 recombinations 0.28 eV (22%) too high. In rev-vdW-DF2, 29 differences between them of over 0.2 eV (0.87 on average) were 58% off, and 86% had the right sign. So rev-vdW-DF2 missed our pass mark (0.2 eV and 25%, with differences under 50% off and 85% right in sign). RPBE met it. Trends between faces are barely tested. No measured case had a halogen, a precursor or a large ligand, or was on Mo or a silicide.", "In all 26 whole reactions that were checked against tabulated enthalpies (of metal halides, carbonyls and RuO₄), all four methods put the way from the gaseous precursor to the film too far uphill, by a mean 1.6 to 1.9 eV a molecule (47% to 57% of the mean size). Their spread doesn't show this error, and how it's shared among the steps is unknown.", "That check is of clean faces. Among spectators only two values were checked, water's binding among O on Ru and CO's barrier to burning among O on Rh (with 0.44 of a layer, against the measured 0.5), and the mean absolute error was 0.18 eV (20% of the mean size) in rev-vdW-DF2, 0.33 (37%) in r²SCAN+rVV10, 0.18 (21%) in optB88-vdW and 0.27 (30%) in RPBE. These are too few for a pass.", "A lower arrangement may exist. A fragment that is no step's reactant has seldom had such a start.", "Of 161 random states and tops on covered faces, a search twice as long from another seed found one lower by over 0.1 eV for 29 (18%), by 1.12 eV at most, and only a higher one for 25. It found one for 1 of the 2 that had none.", "In 14 random cases with no spin in the narrower cells, VASP's r²SCAN+rVV10 gave the saddles' heights over their two ends within 0.008 eV of this program's on average (1.0% of their mean size), and 0.04 eV at worst."], "outcome": "The top is a saddle that was converged on DFT's forces, with a negative curvature along its mode. DFT relaxations from its two sides gave the structures before and after it. Those could stop at 0.05 eV/Å, so either may be a shelf and no true minimum.", "top_above_the_reactants_eV": {"covered": {"rev-vdW-DF2": 0.45, "r²SCAN+rVV10": 0.46, "optB88-vdW": 0.36, "RPBE": 0.46, "range": "0.10 eV, 23% of their mean size (0.10 eV without RPBE)"}}, "top_above_the_free_molecule_eV": {"covered": {"rev-vdW-DF2": -0.87, "r²SCAN+rVV10": -1.24, "optB88-vdW": -1.02, "RPBE": 1.38, "range": "2.62 eV, 232% of their mean size (0.37 eV without RPBE)", "signs": "differ, but only by RPBE's"}}, "entrance": "PET-MAD pressed the molecule through the layer onto the slab and lifted it off in several ways, and DFT relaxed only the highest point of the lowest one or two, with the height of its centre held and springs that keep its bonds from stretching far, which can raise it. A point whose layer then moved by over 0.8 Å is passed over, so the easiest way in may be lower. It lay 3.4 Å from the slab, and at -0.40 eV against the free molecule in rev-vdW-DF2. So no clear barrier over the gas was seen, but the potential may hide one further in. The layer moved by up to 0.5 Å in that relaxation, so a point further in may lie higher.", "rates": {"about": "By transition-state theory, at kT/h over the highest in free energy of the top and the two sides, with no tunnelling, diffusion or count of equivalent paths. Where two fragments meet, a constant is per site, and is to be multiplied by both coverages. The adsorbate's atoms vibrate harmonically on a rigid slab, with imaginary modes and those under 50 cm⁻¹ raised to that, which understates the entropy of what is loosely bound. They leave out the layer's own vibrations and the entropy of its arrangements. The products apart have no energy here, so no rise to them is counted.", "°C": [200, 300, 400], "forward": {"rev-vdW-DF2_zero_point_change_to_the_top_eV": -0.03, "rev-vdW-DF2_prefactor_over_the_top_at_300_°C_per_s": "2.5e+12", "log10_rate_constant_per_s": {"rev-vdW-DF2": [7.9, 8.7, 9.3], "r²SCAN+rVV10": [7.8, 8.6, 9.2], "optB88-vdW": [8.9, 9.5, 10.0], "RPBE": [7.8, 8.7, 9.2], "range": [1.1, 0.9, 0.8], "range_without_RPBE": [1.1, 0.9, 0.8]}}, "from_the_gas": {"about": "Of an ideal gas that is trapped at every collision, and then either leaves or takes this step, on 15 sites a nm². It assumes a free way to where the path begins, which may be a ready hole in the layer, so the real chance may be orders of magnitude lower.", "collisions_per_site_and_s_at_10_Pa": [7600.0, 6900.0, 6300.0], "log10_chance_per_collision_if_the_way_in_is_free": {"rev-vdW-DF2": [-0.1, -0.8, -1.7], "r²SCAN+rVV10": [0.0, 0.0, 0.0], "optB88-vdW": [0.0, -0.1, -0.7], "RPBE": [-23.3, -20.5, -18.5], "range": [23.3, 20.5, 18.5], "range_without_RPBE": [0.1, 0.8, 1.7]}}}, "in_rev-vdW-DF2": {"apart": {"Al(C2H5)3*": "Al to 1 Al and 2 Ir; C to 1 Ir"}, "along_the_path": {"before": {"eV_against_the_top_on_the_structures_mesh": -0.14, "parting_Al1–C16_Å": 2.01, "bonded": "Al to 1 Ir"}, "top": {"eV_against_the_top_on_the_structures_mesh": 0.0, "parting_Al1–C16_Å": 2.11, "bonded": "Al to 1 Al and 1 Ir"}, "after": {"eV_against_the_top_on_the_structures_mesh": -0.88, "parting_Al1–C16_Å": 3.53, "bonded": "Al to 1 Ir; C to 1 Ir"}}, "at_the_top": {"bonds_to_the_slab_Å": {"Al1–Ir(s)": [2.59], "Al1–Al(s)": [3.1]}, "own_bonds_Å": {"Al1–C2": 2.01, "C2–C5": 1.52, "Al1–C9": 2.03, "C9–C12": 1.53, "Al1–C16": 2.11, "C16–C19": 1.55}, "bader_charge_e": 0.27, "bader_charges_e": {"Al1": 2.18, "C2": -0.6, "C5": 0.03, "C9": -0.6, "C12": 0.03, "C16": -0.58, "C19": 0.03}, "work_function_eV": {"the_layer_alone": 5.23, "with_it": 5.06}, "wavenumbers_cm-1": "48 85 89 103 109 124 138 154 162 176 195 196 228 242 256 266 300 315 383 476 510 547 572 599 883 891 906 908 921 928 936 981 1010 1110 1119 1128 1207 1212 1218 1350 1351 1355 1358 1366 1396 1431 1438 1442 1446 1449 1455 2834 2877 2881 2915 2921 2923 2935 2941 2973 2975 3003 3011 3014 3017 3100", "to_the_nearest_spectators_Å": ["H21–F(l) 2.19", "H18–P(l) 2.68", "H17–P(l) 2.84"], "structure_Å": "Al1 0.00 0.00 2.26; C2 1.59 0.09 3.49; H3 1.21 -0.23 4.48; H4 2.32 -0.67 3.19; C5 2.24 1.46 3.61; H6 2.61 1.82 2.63; H7 3.10 1.47 4.30; H8 1.53 2.23 3.96; C9 -1.22 1.51 2.88; H10 -2.12 1.71 2.27; H11 -0.52 2.33 2.61; C12 -1.55 1.61 4.37; H13 -2.01 2.58 4.62; H14 -0.64 1.52 4.99; H15 -2.24 0.83 4.70; C16 -0.51 -2.02 2.57; H17 0.52 -2.39 2.63; H18 -1.06 -2.82 2.04; C19 -1.11 -1.93 4.00; H20 -1.00 -2.90 4.50; H21 -2.17 -1.68 3.99; H22 -0.59 -1.18 4.61; Al(s) -1.98 0.58 -0.05; Ir(s) 0.60 0.54 -0.20; F(l) -3.54 -0.35 2.92; P(l) -3.08 -4.56 2.16; P(l) 2.47 -4.41 2.17"}}, "notes": ["On the clean face's lowest proposed path DFT found no saddle, as it only falls towards the products, so there is no top to compare.", "In RPBE the reactant lies above the free molecule at this structure, so barriers and rates from that state mean little there."], "doubts": ["Some of these results are doubtful; see the notes after them."], "notes_on_the_results": {"doubts": ["Al(C2H5)3* is 0.22 eV higher in rev-vdW-DF2 in the lowest pose found with no bond past the usual limit.", "In rev-vdW-DF2 1 of 6 starts of Al(C2H5)3* didn't stay as they were. The lowest of those became Al(C2H5)2* + C2H5*, 0.02 eV above the given state, which may be short-lived.", "On PET-MAD 19 of 56 starts of Al(C2H5)3* broke up, so it may split where it reaches the slab, as most of those starts put it in a ready hole in the layer. Its state is only the lowest that stayed whole.", "Al(C2H5)3* on the clean face is 0.10 eV higher in rev-vdW-DF2 in the lowest pose found with no bond past the usual limit.", "In rev-vdW-DF2 1 of 5 starts of Al(C2H5)3* on the clean face didn't stay as they were. The lowest of those became Al(C2H5)2* + C2H5*, 0.34 eV below the given state, which may be short-lived.", "On PET-MAD 25 of 112 starts of Al(C2H5)3* on the clean face broke up, so it may split as it lands. Its state is only the lowest that stayed whole.", "On a rigid slab the saddle has no imaginary mode, so its lowest one is left out of the rates."]}, "run_times": ["a search for a fragment's layers with the learned potential PET-MAD (96 atoms): 1,671 s on 16 vCPUs (AMD EPYC).", "anneals by molecular dynamics, and relaxations with a learned potential, and not DFT (76 atoms): 103 s on one shared H100.", "relaxations with a learned potential, and not DFT (76 atoms): 1 s on one shared H100.", "rev-vdW-DF2 relaxation of a slab in our DFT code, 5 runs (76 atoms): 43 to 157 s each on 16 vCPUs (AMD EPYC, Intel Xeon).", "rev-vdW-DF2 single point on a slab in our DFT code, with a search for lower electronic states, 4 runs (76 to 98 atoms): 69 to 295 s each on 16 vCPUs (AMD EPYC, Intel Xeon).", "a search for a fragment's poses with the learned potential PET-MAD (86 atoms): 1,029 s on 16 vCPUs (AMD EPYC).", "a search for a step's saddles with the learned potential PET-MAD, 3 runs (86 to 98 atoms): 466 to 4,903 s each on 16 vCPUs (AMD EPYC, Intel Xeon).", "a search for a fragment's poses among spectators with the learned potential PET-MAD (98 atoms): 798 s on 16 vCPUs (AMD EPYC).", "rev-vdW-DF2 search for a saddle and its ends in our DFT code, with the learned potential PET-MAD choosing the steps, 4 runs (98 atoms): 371 to 1,541 s each on 16 vCPUs (AMD EPYC, Intel Xeon).", "r²SCAN+rVV10 single point on a slab in our DFT code, with a search for lower electronic states, 2 runs (76 to 98 atoms): 191 to 322 s each on 16 vCPUs (Intel Xeon).", "optB88-vdW single point on a slab in our DFT code, with a search for lower electronic states, 2 runs (76 to 98 atoms): 57 to 66 s each on 16 vCPUs (Intel Xeon).", "RPBE single point on a slab in our DFT code, with a search for lower electronic states, 2 runs (76 to 98 atoms): 47 to 50 s each on 16 vCPUs (Intel Xeon).", "rev-vdW-DF2 force constants of an adsorbate by finite differences in our DFT code, 4 runs (98 atoms): 607 to 1,072 s each on 16 vCPUs (Intel Xeon)."]}